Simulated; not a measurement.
{"formula": "Cs2TlCeF6", "space_group": "Fm-3m", "property": "relaxed structure and formation energy", "method": {"name": "r²SCAN+U (U = 1 eV on Ce)", "program": "dft", "known_error": "On oxides and halides of Ce and uranium in our tests, it missed measured formation enthalpies by 0.04 eV per atom on average."}, "notes": ["A learned potential took the relaxation's first steps, and DFT finished it. No distortion of lower symmetry was looked for, except any that an order of spins or orbitals brings, so the crystal may be unstable against one.", "The values with spin–orbit coupling rest on a further run, with no atom moved and the spins started along c. All the others leave it out.", "The hull is built from a list of measured and predicted phases of these elements, in the same method. Most of those were relaxed by a learned potential and then loosely by DFT, which in a few left the potential's cell as it was.", "The energies of the metals with a U, and of O₂, F₂ and Cl₂, each have a shift that is fitted to measured formation enthalpies.", "In our tests on fluorides of Cr and Co, the method favoured the metal's higher valence by about 0.2 eV per metal atom, which bears on the energy above the hull.", "The formation energy is relative to bcc Cs, hcp Tl, Ce's fitted energy and F₂'s fitted energy.", "Our list of phases has no other structure of this formula, so none was compared.", "The electrons with a U may settle in several states, and this is the lowest that a search found in this cell. The moment on Ce is the spin alone, without the orbital moment, which opposes the spin and is usually larger.", "The formation energy isn't corrected for spin–orbit coupling.", "In our tests on UO₂, CeO₂ and CeF₃, the gap in r²SCAN+U was about 1 to 3 eV too narrow (against the measured gaps in Chen and Kaltsoyannis, J. Phys. Chem. C 126, 11426, 2022; Lukens et al., Chemical Science, 2023; and Itoh et al., Journal of Luminescence, 2009).", "With spin–orbit coupling a gap in r²SCAN+U is usually too narrow, so it needn't be nearer the real one than the gap without.", "r²SCAN+U can choose the wrong magnetic order, or give one to a crystal that really has none."], "caution": "Some of these results are doubtful; see the notes after them.", "values": {"formation_energy_eV_per_atom": -3.294, "energy_above_hull_meV_per_atom": 56, "band_gap_eV": 2.28, "gap_is_direct": true, "least_direct_gap_eV": 2.28, "density_g_per_cm3": 5.0, "volume_Å3_per_atom": 24.05, "magnetic_order": "ferromagnetic", "kind_of_order_is_decided_in_this_method": false, "net_moment_μB_per_formula_unit": 1.0, "band_gap_with_spin_orbit_eV": 2.11, "dimensions_of_bonding": 3, "is_polar": false, "nearest_neighbours_Å": {"Ce–F": 2.28, "Tl–F": 2.65, "Cs–F": 3.5}, "neighbours": {"Cs": "12 F at 3.50 Å [CsF₁₂ cuboctahedron]", "Tl": "6 F at 2.65 Å [TlF₆ octahedron]", "Ce": "6 F at 2.28 Å [CeF₆ octahedron]", "F": "1 Ce at 2.28 Å, 1 Tl at 2.65 Å and 4 Cs at 3.50 Å"}, "lowest_mixture_of_other_formulas": [{"formula": "Cs2CeF5", "space_group": "Pnma", "share_of_atoms": 0.8, "formation_energy_eV_per_atom": -3.714, "structure_is_from": "Alexandria"}, {"formula": "TlF", "space_group": "Pbcm", "share_of_atoms": 0.2, "formation_energy_eV_per_atom": -1.893, "structure_is_from": "the Materials Project"}], "energy_above_that_mixture_meV_per_atom": 56}, "structure": {"cell": {"a": 9.872}, "sites": [["Cs", "8c", 0.25, 0.25, 0.25], ["Tl", "4a", 0, 0, 0], ["Ce", "4b", 0.5, 0.5, 0.5], ["F", "24e", 0.2686, 0, 0]], "relaxed_in": "r²SCAN+U (U = 1 eV on Ce)", "before_relaxation": {"source": "a calculated one from the Alexandria database", "space_group": "Fm-3m", "cell": {"a": 9.998}, "sites": [["Cs", "8c", 0.25, 0.25, 0.25], ["Tl", "4a", 0, 0, 0], ["Ce", "4b", 0.5, 0.5, 0.5], ["F", "24e", 0.2704, 0, 0]]}}, "notes_on_the_results": {"notes": ["The lowest orders that were compared lie within 1 meV per magnetic atom of each other, so in this method the crystal would order only below about 10 K, if at all, unless other pairs of spins couple more strongly.", "Through its 6 F, Tl shares corners with 6 Ce. Through its 6 F, Ce shares corners with 6 Tl. That count leaves out Cs.", "The relaxed crystal is itself among the listed phases, one built by analogy with a form of Cs₂TlYF₆.", "The magnetic order is undecided, since the lowest states are too close to rank with confidence.", "Occupations of the f shells' natural orbitals, out of 1 for each spin, with U = 1 eV on Ce: Ce, majority 1.00, 0.03 × 3, 0.01 × 3 and minority 0.03 × 3, 0.01 × 3, 0.00.", "The band gap is direct, at X. Both edges of the gap belong to the majority spin. The valence bands are as high at W, to within 0.01 eV."]}, "run_times": {"relaxation_and_ground_state": ["The learned potential PET-MAD, first guess at the structure, which DFT may not use (10 atoms): 15 s on 4 vCPUs (AMD EPYC).", "r²SCAN+U single point, 10 runs: from 9 s (10 atoms, 3×3×3 k-mesh, spin-polarised, light settings) to 50 s (10 atoms, 4×4×4 k-mesh, spin-polarised) on 4 vCPUs (Intel Xeon), summing to 4.7 min.", "r²SCAN+U single point (20 atoms, 108 k-points, spin-polarised): 69 s on 16 vCPUs (Intel Xeon).", "r²SCAN+U search for the lowest filling of the orbitals, 2 runs (10 atoms, 16 k-points, spin-polarised, light settings): 9 to 11 s each on 4 vCPUs (Intel Xeon).", "r²SCAN+U relaxation (10 atoms, 4×4×4 k-mesh, spin-polarised, 5 steps): 2.1 min on 4 vCPUs (Intel Xeon).", "r²SCAN+U single point with band energies, 3 runs (10 atoms, spin-polarised): from 31 s (3×3×3 k-mesh, bands at 14 k-points) to 54 s (6×6×6 k-mesh, bands at 13 k-points) on 4 vCPUs (Intel Xeon), summing to 2.3 min.", "r²SCAN+U+SOC single point with band energies, 2 runs (10 atoms, 3×3×3 k-mesh): 39 s (with a search for the band edges over many further k-points) and 42 s (bands at 14 k-points) on 16 vCPUs.", "Together these used 79 vCPU-minutes."]}}